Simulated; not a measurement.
{"formula": "CaSn(PO4)2", "space_group": "C2/c", "property": "electronic permittivity and Born charges", "method": {"name": "HSE06 perturbation theory, with the ions held, on the structure from r²SCAN", "program": "dft", "known_error": "In our tests of HSE06 on 19 crystals without moments, the electronic permittivity was typically 2% from the measured one, and at worst 35% too low."}, "notes": ["The indices and the reflectance, at normal incidence, hold well below the gap and above the vibrations, and the polarisability is by Clausius and Mossotti's relation. A single permittivity is a mean over directions, and the single index and the reflectance follow from the mean electronic permittivity. The principal indices are listed lowest first, and the birefringence is their spread.", "Tensors have x along a and y in the plane of a and b, and a Born tensor is that of the atom at its site's listed position, with a row for each direction of the field. An element's sites are numbered in the structure's order.", "The structure's stability wasn't tested in HSE06.", "The values leave out spin–orbit coupling.", "The remaining notes are on the crystal's structure and ground state.", "The gap in r²SCAN is typically 20 to 30% too narrow, by our tests."], "values": {"electronic_permittivity": 2.75, "refractive_index": 1.66, "principal_refractive_indices": [1.646, 1.662, 1.665], "birefringence": 0.018, "reflectance_below_the_gap": 0.061, "electronic_polarisability_Å3_per_formula_unit": 13.2, "electronic_permittivity_tensor": [[2.72, 0, 0.02], [0, 2.76, 0], [0.02, 0, 2.76]], "born_charges_e": [{"site": "Ca", "mean": 2.53, "tensor": [[2.72, 0, 0.35], [0, 2.28, 0], [0.03, 0, 2.6]]}, {"site": "Sn", "mean": 4.24, "tensor": [[3.94, -0.02, -0.67], [0, 4.47, 0.15], [0.25, -0.14, 4.31]]}, {"site": "P", "mean": 3.59, "tensor": [[3.42, -0.11, 0.33], [-0.04, 3.94, 0.03], [-0.54, -0.13, 3.42]]}, {"site": "O1", "mean": -1.62, "tensor": [[-1.52, 0.2, -0.44], [0.15, -1.25, 0.08], [-0.26, 0.15, -2.09]]}, {"site": "O2", "mean": -1.82, "tensor": [[-1.39, 0.12, -0.12], [0.12, -2.54, -0.76], [-0.1, -0.78, -1.55]]}, {"site": "O3", "mean": -1.83, "tensor": [[-1.4, 0.05, -0.15], [0.02, -2.38, -0.85], [-0.13, -0.83, -1.72]]}, {"site": "O4", "mean": -1.7, "tensor": [[-2.44, 0.02, 0.55], [0.02, -1.15, 0], [0.88, 0.05, -1.52]]}]}, "structure": {"cell": {"a": 16.221, "b": 5.248, "c": 7.98, "beta": 117.56}, "sites": [["Ca", "4e", 0, 0.6743, 0.25], ["Sn", "4c", 0.25, 0.25, 0], ["P", "8f", 0.1362, 0.2365, 0.2499], ["O", "8f", 0.0437, 0.275, 0.0801], ["O", "8f", 0.1358, 0.0199, 0.8494], ["O", "8f", 0.1515, 0.4622, 0.3896], ["O", "8f", 0.2223, 0.2283, 0.2181]], "relaxed_in": "r²SCAN", "starting_structure": "a guess, made by putting other elements into another crystal's structure, and relaxing or resizing it with learned potentials"}, "ground_state": {"method": "r²SCAN", "program": "dft", "energy_above_hull_meV_per_atom": 1, "magnetic_order": "none"}, "run_times": {"this_property": ["HSE06 single point (24 atoms, 9 k-points): 7 s on 16 vCPUs (AMD EPYC).", "HSE06 DFPT permittivity and Born charges with their ground state (24 atoms, 9 k-points): 3.4 min on 16 vCPUs (Intel Xeon).", "Together these used 56 vCPU-minutes."]}}